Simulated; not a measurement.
{"formula": "PaTe2I2", "space_group": "C2/m", "property": "relaxed structure and formation energy", "method": {"name": "r²SCAN+rVV10", "program": "dft", "known_error": "On compounds of Pa to Cm in our tests, with or without rVV10, it missed over 50 measured formation enthalpies by 0.07 to 0.08 eV per atom and 147 volumes by 2.2% on average. Its competing phases and elements may have used any of our builds. Put on one zero, their energies agreed within 0.13 meV per atom in nine of ten, but about one magnetic run in fifty ended in another state."}, "notes": ["A learned potential took the relaxation's first steps, and DFT finished it. No distortion of lower symmetry was looked for, except any that an order of spins or orbitals brings, so the crystal may be unstable against one.", "The values with spin–orbit coupling rest on a further run, with no atom moved and the spins started along c. All the others leave it out. With Pa to Cm we haven't tested the coupling's effect on the formation energy against measurement, and it can differ much between functionals and between programs.", "The hull is built from a list of measured and predicted phases of these elements, in the same method. Most of those were relaxed by a learned potential and then loosely by DFT, which in a few left the potential's cell as it was.", "In our tests the cohesive energies of Th to Cm missed by up to 1 eV per atom.", "A label such as Te1 counts that element's sites, in the structure's order.", "Few compounds of Pa have been made, so a missing competing phase is likelier than usual.", "A partly filled 5f shell has several states in r²SCAN, and a calculation can end in one that is up to 0.1 eV per atom above the lowest, with another gap and another ranking of the magnetic orders. In our tests, r²SCAN's volumes for metals with moments on uranium, plutonium or americium ran from 6% too small to 15% too large.", "Protactinium has no stable isotope, so this crystal is radioactive.", "Without a U, r²SCAN+rVV10 can turn an insulating oxide or halide with moments into a metal.", "r²SCAN+rVV10 can give a metal moments that are too large, or that the real one lacks, and can choose the wrong order."], "caution": "Some of these results are doubtful; see the notes after them.", "structure": {"cell": {"a": 7.554, "b": 14.061, "c": 7.69, "beta": 110.94}, "sites": [["Pa", "4g", 0, 0.1375, 0], ["Te", "4i", 0.1317, 0, 0.346], ["Te", "4i", 0.3496, 0, 0.1249], ["I", "8j", 0.2295, 0.2088, 0.7482]], "relaxed_in": "r²SCAN+rVV10", "before_relaxation": {"source": "a calculated one from the Alexandria database", "space_group": "C2/m", "cell": {"a": 7.56, "b": 14.094, "c": 7.82, "beta": 108.59}, "sites": [["Pa", "4g", 0, 0.1348, 0], ["Te", "4i", 0.1099, 0, 0.336], ["Te", "4i", 0.3449, 0, 0.1116], ["I", "8j", 0.2379, 0.2111, 0.757]]}}, "values": {"formation_energy_eV_per_atom": -0.925, "energy_above_hull_meV_per_atom": 0, "cohesive_energy_eV_per_atom": 3.88, "band_gap_eV": 0.0, "states_at_fermi_level_per_eV_per_atom": 0.19, "unenhanced_sommerfeld_coefficient_mJ_per_K2_per_mol_of_atoms": 0.44, "density_g_per_cm3": 6.44, "volume_Å3_per_atom": 38.14, "magnetic_order": "antiferromagnetic", "kind_of_order_is_decided_in_this_method": false, "net_moment_μB_per_formula_unit": 0.0, "formation_energy_with_spin_orbit_eV_per_atom": -0.921, "band_gap_with_spin_orbit_eV": 0.0, "states_at_fermi_level_with_spin_orbit_per_eV_per_atom": 0.27, "dimensions_of_bonding": 2, "is_polar": false, "nearest_neighbours_Å": {"Te–Te": 2.76, "Pa–I": 3.13}, "neighbours": {"Pa": "4 I (2 at 3.13 and 2 at 3.19 Å), 4 Te (2 at 3.13 and 2 at 3.15 Å) and 1 Pa at 3.87 Å", "Te1": "1 Te at 2.76 Å and 2 Pa at 3.15 Å", "Te2": "1 Te at 2.76 Å and 2 Pa at 3.13 Å", "I": "2 Pa at 3.13 and 3.19 Å (103° apart)"}, "lowest_mixture_of_other_formulas": [{"formula": "PaI5", "space_group": "P-1", "share_of_atoms": 0.48, "formation_energy_eV_per_atom": -1.032, "structure_is_by_analogy": true}, {"formula": "PaTe3", "space_group": "P2_1/m", "share_of_atoms": 0.48, "formation_energy_eV_per_atom": -0.881, "structure_is_by_analogy": true}, {"formula": "Te", "share_of_atoms": 0.04}], "energy_above_that_mixture_meV_per_atom": -7}, "notes_on_the_results": {"notes": ["The states at the Fermi level are averaged over about 0.1 eV. Its bands overlap so little that this average may be what gives it most of them, so they and the Sommerfeld coefficient are only rough.", "Through its 4 Te and 4 I, Pa shares a face with 1 Pa, and edges with 2 Pa.", "The strongest bonds, judged by their lengths, form layers, and the shortest contact between those is Te–Te at 3.60 Å.", "The formation energy is relative to tetragonal Pa, trigonal Te and solid I₂.", "Another structure of this formula, one built by analogy with a form of ThTe₂I₂, in space group C2/m too, lies 2 meV per atom above the crystal, which counts as a tie, and its volume is about 4% smaller.", "The moments on protactinium are the spins alone, without the orbital moment, which opposes the spin and is usually as large or larger. The real moments on protactinium, and their order, may be quite different, and in many such metals they vanish.", "The magnetic order is undecided, since the lowest states are too close to rank with confidence.", "In its magnetic order, a distortion strains the crystal by up to 0.2% and shifts atoms by up to 0.03 Å, which is averaged out in the structure that is given. Before that averaging, Pa has 4 I at 3.12 to 3.21 Å.", "Any gap is under 0.05 eV, as the valence and conduction bands touch or nearly do. DFT can miss strong correlation in the 5f bands of protactinium, so the real states at the Fermi level may be quite different.", "With spin–orbit coupling any gap is at most 0.02 eV."]}, "run_times": {"relaxation_and_ground_state": ["The learned potential PET-MAD, first guess at the structure, which DFT may not use (10 atoms): 10 s on 4 vCPUs (AMD EPYC).", "r²SCAN+rVV10 single point (10 atoms, 3×3×3 k-mesh, spin-polarised): 25 s on 4 vCPUs (Intel Xeon).", "r²SCAN+rVV10 single point, 14 runs (light settings): from 10 s (10 atoms, 135 k-points) to 4.1 min (40 atoms, 40 k-points, spin-polarised) on 16 vCPUs (Intel Xeon), summing to 16 min.", "r²SCAN+rVV10 relaxation (10 atoms, 108 k-points, spin-polarised, 8 steps): 5.3 min on 16 vCPUs (Intel Xeon).", "r²SCAN+rVV10 single point, 6 runs (spin-polarised, light settings): from 62 s (10 atoms, 160 k-points) to 3.5 min (20 atoms, 80 k-points) on 16 vCPUs (Intel Xeon), summing to 11 min.", "r²SCAN+rVV10 relaxation, 7 runs (spin-polarised): from 95 s (10 atoms, 294 k-points, 6 steps) to 7.5 min (20 atoms, 144 k-points, 11 steps) on 16 vCPUs (Intel Xeon), summing to 30 min.", "r²SCAN+rVV10 single point with band energies, 2 runs (20 atoms, 144 k-points, spin-polarised): 2.5 min (bands at 39 k-points) and 6.8 min (bands at 202 k-points) on 16 vCPUs (Intel Xeon).", "r²SCAN+rVV10 single point with density of states (20 atoms, 32 k-points, 256-point k-mesh for the density of states, spin-polarised): 5.7 min on 16 vCPUs (Intel Xeon).", "r²SCAN+rVV10+SOC single point with density of states (20 atoms, 32 k-points, 256-point k-mesh for the density of states): 97 min on 16 vCPUs (Intel Xeon).", "r²SCAN+rVV10+SOC single point with band energies (20 atoms, 32 k-points, bands at 14 k-points): 3.1 min on 16 vCPUs (Intel Xeon).", "Together these used 47 vCPU-hours."]}}